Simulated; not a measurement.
{"formula": "VPt3", "space_group": "Pm-3m", "property": "lattice thermal conductivity", "of": {"temperature_K": 600}, "method": {"name": "the phonons' Boltzmann equation with three-phonon, four-phonon and isotope scattering but none by electrons or spins, and wave-like tunnelling between branches, on forces from r²SCAN", "program": "The DFT code, phono3py 4.13 and FourPhonon 1.3, with our own scripts for the force constants", "known_error": "In our test on six metals, against the lattice's part in published calculations that have the electrons' scattering, three came within 15% and three were about 2 to 4 times too high, and four carbides and nitrides that we checked for their high values were 4 to 9 times too high."}, "notes": ["The conductivity is a mean over directions, for the perfect lattice as it is at 0 K, whether or not that survives to this temperature.", "The force constants were fitted to the forces in 72 randomly displaced supercells, without the long-range forces of Born charges, which need a gap.", "The forces are those of its ferromagnetic order at 0 K. Heat that the spins carry is left out, and so is their scattering of phonons.", "In r²SCAN the crystal has no gap, or one of under 0.1 eV. Heat that electrons carry, which is most of a good metal's, is left out, and so is their scattering of phonons. In our test, InAs, InSb and black phosphorus, whose calculated gaps are under 0.1 eV, came within 13% of their measured conductivities. Cu, TiC and θ-TaN came within 15% of the lattice's part in published calculations that have that scattering, but W was 4 times as high. Al was about 2 to 3.5 times as high as published even without it.", "The strongest bonds set the cubic forces' share, which says little of a loosely held atom.", "The carriers' medians are weighted by the heat that each mode carries, and that of the free path needn't be the product of the other two. These medians follow whichever modes still carry the heat, so more scattering can raise them.", "Branches are counted from the lowest at each wavevector.", "The phonons' mesh has 3,375 wavevectors, and a listed mode's share of the heat is that of all its equivalent wavevectors together. The modes nearest Γ also stand for the longer waves that the mesh misses, so their shares, and those of the lowest frequencies, depend on the mesh.", "Tunnelling between branches is in the conductivity, and is left out of the shares of the heat and of the medians. Tunnelling isn't calculated again for any figure in grains, with one isotope or without four-phonon scattering.", "The grains' walls are taken to scatter every phonon.", "The heat capacity and the diffusivity too are the vibrations' alone.", "The supercells' electrons are smeared by 0.2 eV, which weakens any anomaly that comes from the Fermi surface.", "Wavevectors q are in the reciprocal axes of the conventional cell.", "The values leave out spin–orbit coupling.", "The remaining notes are on the crystal's structure and ground state.", "r²SCAN can give a metal moments that are too large, or that the real one lacks, and can choose the wrong order."], "values": {"conductivity_W_per_m_K": 3.0, "isotopically_pure_conductivity_W_per_m_K": 3.0, "conductivity_in_100_nm_grains_W_per_m_K": 2.5, "lattice_thermal_diffusivity_mm2_per_s": 1.1, "isochoric_heat_capacity_MJ_per_m3_K": 2.77, "heat_carriers": {"median_free_path_nm": 5.6, "median_speed_km_per_s": 2.0, "median_lifetime_ps": 3.1, "percent_of_heat_capacity_that_carries_half_the_heat": 3.1}, "frequency_below_which_heat_is_carried_cm-1": {"50%": 75, "90%": 150}, "percent_of_heat_by_frequency_cm-1": {"0 to 20": 5, "20 to 40": 22, "40 to 60": 13, "60 to 80": 16, "80 to 100": 13, "100 to 120": 6, "120 to 140": 10, "140 to 160": 7, "160 to 180": 2, "180 to 200": 2, "over 200": 4}, "percent_of_heat_by_branch": {"1": 20, "2": 18, "3": 31, "4": 3, "5": 3, "6": 8, "7 to 12": 16}, "modes_that_carry_the_most_heat": [{"branch": 3, "at": "q = (1/15, 0, 0)", "equivalent_wavevectors": 6, "frequency_cm-1": 25, "speed_km_per_s": 4.3, "lifetime_ps": 56, "percent_of_heat": 8.6}, {"branch": 3, "at": "q = (1/15, 1/15, 0)", "equivalent_wavevectors": 12, "frequency_cm-1": 38, "speed_km_per_s": 4.4, "lifetime_ps": 14, "percent_of_heat": 3.8}, {"branch": 1, "at": "q = (1/15, 1/15, 0)", "equivalent_wavevectors": 12, "frequency_cm-1": 17, "speed_km_per_s": 2.1, "lifetime_ps": 32, "percent_of_heat": 2.0}, {"branch": 3, "at": "q = (2/15, 1/15, 0)", "equivalent_wavevectors": 24, "frequency_cm-1": 57, "speed_km_per_s": 4.0, "lifetime_ps": 5.1, "percent_of_heat": 1.8}, {"branch": 1, "at": "q = (2/15, 1/15, 0)", "equivalent_wavevectors": 24, "frequency_cm-1": 30, "speed_km_per_s": 2.5, "lifetime_ps": 12, "percent_of_heat": 1.6}, {"branch": 2, "at": "q = (1/15, 1/15, 0)", "equivalent_wavevectors": 12, "frequency_cm-1": 22, "speed_km_per_s": 2.7, "lifetime_ps": 16, "percent_of_heat": 1.6}, {"branch": 2, "at": "q = (1/15, 0, 0)", "equivalent_wavevectors": 6, "frequency_cm-1": 16, "speed_km_per_s": 2.8, "lifetime_ps": 25, "percent_of_heat": 1.5}, {"branch": 1, "at": "q = (1/15, 0, 0)", "equivalent_wavevectors": 6, "frequency_cm-1": 16, "speed_km_per_s": 2.8, "lifetime_ps": 25, "percent_of_heat": 1.5}], "heat_capacity_weighted_anharmonic_linewidth_percent_of_frequency": 2.8, "cubic_forces_at_classical_thermal_displacements_percent_of_harmonic": 23, "four_phonon_percent_of_heat_carrying_phonons_scattering": 13, "tunnelling_percent_of_conductivity": 5}, "structure": {"cell": {"a": 3.899}, "sites": [["V", "1a", 0, 0, 0], ["Pt", "3c", 0, 0.5, 0.5]], "relaxed_in": "r²SCAN", "starting_structure": "a measured one from the Crystallography Open Database"}, "ground_state": {"method": "r²SCAN", "program": "dft", "energy_above_hull_meV_per_atom": 0, "magnetic_order": "ferromagnetic"}, "notes_on_the_results": {"notes": ["The conductivity would be 16% higher without four-phonon scattering, and unchanged in the relaxation-time approximation.", "Our own correction for the longest sound waves, which phono3py's mesh samples poorly, gives 8% of the conductivity.", "A separate calculation of its harmonic spectrum, by frozen waves, found no imaginary mode at its own wavevectors."]}, "run_times": {"this_property": ["Drawing of randomly displaced supercells: 1 s on 4 vCPUs (AMD EPYC).", "r²SCAN single point, 76 runs (spin-polarised): from 41 s (16 atoms, 75 k-points) to 7.1 min (32 atoms, 80 k-points) on 16 vCPUs, summing to 2.9 h.", "phono3py and FourPhonon, phonon Boltzmann transport with three-phonon scattering and randomly sampled four-phonon processes, after a fit of force constants to given forces (4 atoms, 3,375 three-phonon q-points): 87 s on 16 vCPUs (AMD EPYC).", "Together these used 47 vCPU-hours."]}}